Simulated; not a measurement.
{"formula": "Ti3Ni4As4", "space_group": "Pm", "property": "plasma frequency and Fermi velocity", "method": {"name": "r²SCAN", "program": "The DFT code and BoltzTraP2 26.3.1", "known_error": "In our tests on 28 metals, its plasma frequencies missed the measured ones by 13% in the median and were mostly too high, most of all in the magnets Fe and FeSn, at 1.7 and 2.6 times the measured."}, "notes": ["BoltzTraP2 interpolated the bands from 950 irreducible k-points. The sums over the Fermi surface are at 300 K, without spin–orbit coupling. The plasma frequency is Drude's, unscreened. All electrons are taken to have one mean free path λ, which isn't calculated. Correlations that make electrons heavier are left out."], "caution": "Some of these results are doubtful; see the notes after them.", "structure": {"cell": {"a": 6.166, "b": 3.674, "c": 7.026, "beta": 90.35}, "sites": [["Ti", "1a", 0, 0, 0], ["Ti", "1a", 0.4921, 0, 0.1327], ["Ti", "1b", 0.5557, 0.5, 0.5052], ["Ni", "1a", 0.4066, 0, 0.7582], ["Ni", "1a", 0.8868, 0, 0.3769], ["Ni", "1b", 0.1734, 0.5, 0.2577], ["Ni", "1b", 0.6602, 0.5, 0.8763], ["As", "1a", 0.2636, 0, 0.4484], ["As", "1a", 0.7945, 0, 0.6946], ["As", "1b", 0.2747, 0.5, 0.9261], ["As", "1b", 0.7851, 0.5, 0.1932]], "relaxed_in": "r²SCAN", "starting_structure": "a calculated one from the Open Quantum Materials Database"}, "values": {"plasma_frequency_eV": 1.03, "rms_fermi_velocity_1e5_m_per_s": 1.79, "resistivity_times_mean_free_path_1e-16_ohm_m2": 87.8, "lowest_plasma_frequency_eV": 0.85, "highest_plasma_frequency_eV": 1.14, "resistivity_times_mean_free_path_along_best_axis_1e-16_ohm_m2": 68.7, "resistivity_times_mean_free_path_along_worst_axis_1e-16_ohm_m2": 130}, "ground_state": {"method": "r²SCAN", "program": "dft", "energy_above_hull_meV_per_atom": 0, "magnetic_order": "none"}, "notes_on_the_results": {"notes": ["The plasma frequency is 1.14 eV along b, 1.09 along [101] and 0.85 at 8° from [10−1], with a root mean square of 1.03. On their own k-mesh, these sums have 0.18 states per eV and atom at the Fermi level.", "The resistivity times λ is 68.7 × 10⁻¹⁶ Ω m² along b, 83.8 along [101] and 130 at 6° from [10−1], with a harmonic mean of 87.8.", "In this method it has few carriers, whose number rests on a slight overlap of the bands, so these figures are only rough."]}, "run_times": {"this_property": ["r²SCAN single point with band energies, 5 runs (11 atoms, 280 k-points): from 9 s (bands at 130 k-points) to 46 s (bands at 950 k-points) on 16 vCPUs (AMD EPYC), summing to 2.5 min.", "BoltzTraP2, band interpolation and Boltzmann transport, 3 runs (11 atoms, 4 bands): from 2 s (130 irreducible k-points) to 5 s (950 irreducible k-points) on 4 vCPUs (AMD EPYC), summing to 9 s.", "Together these used 41 vCPU-minutes."]}}